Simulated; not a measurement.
{"formula": "ZnMn4F10", "space_group": "R-3m", "property": "band gap", "method": {"name": "HSE06, without phonons or spin–orbit coupling", "program": "dft"}, "notes": ["Whether the gap is direct is judged in the zone of the magnetic cell, which is twice as large as the crystal's primitive cell and folds its bands.", "Excitations within a partly filled d shell can absorb light far below this gap.", "The remaining notes are on the crystal's structure and ground state.", "r²SCAN+U can choose the wrong magnetic order, or give one to a crystal that really has none."], "caution": "The crystal's structure or ground state is in some doubt; see the notes after the results.", "structure": {"cell": {"a": 3.644, "c": 44.204}, "sites": [["Zn", "3a", 0, 0, 0], ["Mn", "6c", 0, 0, 0.2006], ["Mn", "6c", 0, 0, 0.398], ["F", "6c", 0, 0, 0.0475], ["F", "6c", 0, 0, 0.1497], ["F", "6c", 0, 0, 0.2516], ["F", "6c", 0, 0, 0.3484], ["F", "6c", 0, 0, 0.449]], "relaxed_in": "r²SCAN+U (U = 1.7 eV on Mn)", "starting_structure": "a calculated one from the Alexandria database"}, "values": {"band_gap_eV": 4.91, "gap_type": "direct", "least_direct_gap_eV": 4.91, "sizes_of_the_largest_moments_within_atomic_spheres_μB": {"Mn": 4.4}}, "ground_state": {"method": "r²SCAN+U", "program": "dft", "energy_above_hull_meV_per_atom": 50, "band_gap_eV": 3.7, "magnetic_order": "antiferromagnetic"}, "notes_on_the_results": {"notes": ["The remaining notes are on the crystal's structure and ground state.", "In rougher runs, whose k-points may differ, another magnetic order lies only 2.5 meV per Mn above the one that is given, and has a gap in r²SCAN+U that is about 0.4 eV narrower."], "on_the_method": {"known_error": "We have no test on such salts of divalent manganese, and in our tests on ten ionic halides without moments, to which it gave 4 to 6 eV, HSE06 was 1.1 to 2.6 eV narrower than the measured band gap."}}, "run_times": {"this_property": ["HSE06 single point with band energies (30 atoms, 15 k-points, bands at 7 k-points, spin-polarised): 78 s on 16 vCPUs (AMD EPYC)."]}}